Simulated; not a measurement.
{"formula": "AcNiOsO6", "space_group": "P312", "property": "relaxed structure and formation energy", "method": {"name": "r²SCAN+U (U = 2.4 eV on Ni)", "program": "dft", "known_error": "On oxides and halides with a U in our tests, it missed measured formation enthalpies by 0.03 eV per atom and volumes by 1% on average."}, "notes": ["A learned potential took the relaxation's first steps, and DFT finished it. No distortion of lower symmetry was looked for, except any that an order of spins or orbitals brings, so the crystal may be unstable against one.", "The values with spin–orbit coupling rest on a further run, with no atom moved and the spins started along c. All the others leave it out.", "The hull is built from a list of measured and predicted phases of these elements, in the same method. Most of those were relaxed by a learned potential and then loosely by DFT, which in a few left the potential's cell as it was.", "The energies of the metals with a U, and of O₂, F₂ and Cl₂, each have a shift that is fitted to measured formation enthalpies.", "Our list of phases has no other structure of this formula, so none was compared.", "Actinium has no stable isotope, so this crystal is radioactive.", "Its gap is called direct or indirect in the zone of the magnetic cell, which is twice as large as the crystal's primitive cell and folds its bands.", "Its two gaps alone don't show whether spin–orbit coupling has inverted the bands.", "With spin–orbit coupling a gap in r²SCAN+U is usually too narrow, unless the bands are inverted, so it needn't be nearer the real one than the gap without.", "The magnetic orders were compared without spin–orbit coupling, which is strong on Os, and can change which is lowest.", "r²SCAN+U can choose the wrong magnetic order, or give one to a crystal that really has none."], "caution": "Some of these results are doubtful; see the notes after them.", "values": {"formation_energy_eV_per_atom": -1.948, "energy_above_hull_meV_per_atom": 24, "band_gap_eV": 0.2, "gap_is_direct": false, "least_direct_gap_eV": 0.32, "density_g_per_cm3": 7.67, "volume_Å3_per_atom": 13.77, "magnetic_order": "antiferromagnetic", "kind_of_order_is_decided_in_this_method": true, "net_moment_μB_per_formula_unit": 0.0, "formation_energy_with_spin_orbit_eV_per_atom": -1.95, "band_gap_with_spin_orbit_eV": 0.08, "dimensions_of_bonding": 3, "is_polar": false, "nearest_neighbours_Å": {"Os–O": 1.88, "Ni–O": 2.02, "Ac–O": 2.53}, "neighbours": {"Ni": "6 O at 2.02 Å [NiO₆ octahedron, angles 75 to 98°]", "Ac": "6 O at 2.53 Å [AcO₆ octahedron, angles 87 to 96°]", "Os": "6 O at 1.88 Å [OsO₆ octahedron, angles 82 to 98°]", "O": "1 Os at 1.88 Å, 1 Ni at 2.02 Å (Os–O–Ni 101°) and 1 Ac at 2.53 Å"}, "shortest_distances_of_other_pairs_Å": {"Ni–Os": 3.02, "Ni–Ac": 3.99, "Ac–Os": 3.99}, "lowest_mixture_of_other_formulas": [{"formula": "Ac3Os2O10", "space_group": "C2/m", "share_of_atoms": 0.417, "formation_energy_eV_per_atom": -2.651, "structure_is_by_analogy": true}, {"formula": "OsO4", "space_group": "C2/c", "share_of_atoms": 0.278, "formation_energy_eV_per_atom": -1.141, "structure_is_from": "the Materials Project"}, {"formula": "NiO", "space_group": "Fm-3m", "share_of_atoms": 0.167, "formation_energy_eV_per_atom": -1.234, "structure_is_from": "the Materials Project"}, {"formula": "AcNiO3", "space_group": "Pm-3m", "share_of_atoms": 0.139, "formation_energy_eV_per_atom": -2.481, "structure_is_from": "the Materials Project"}], "energy_above_that_mixture_meV_per_atom": 24}, "structure": {"cell": {"a": 5.232, "c": 5.226}, "sites": [["Ni", "1a", 0, 0, 0], ["Ac", "1d", "1/3", "2/3", 0.5], ["Os", "1e", "2/3", "1/3", 0], ["O", "6l", 0.3531, 0.0595, 0.7946]], "relaxed_in": "r²SCAN+U (U = 2.4 eV on Ni)", "before_relaxation": {"source": "a calculated one from the Alexandria database", "space_group": "P312", "cell": {"a": 5.285, "c": 5.274}, "sites": [["Ni", "1a", 0, 0, 0], ["Ac", "1d", "1/3", "2/3", 0.5], ["Os", "1e", "2/3", "1/3", 0], ["O", "6l", 0.3556, 0.0529, 0.7944]]}}, "notes_on_the_results": {"notes": ["Through its 6 O, Ni shares edges with 3 Os, and corners with 6 Ac. Through its 6 O, Ac shares corners with 6 Ni and 6 Os. Through its 6 O, Os shares edges with 3 Ni, and corners with 6 Ac.", "The formation energy is relative to Ni's fitted energy, fcc Ac, hcp Os and O₂'s fitted energy.", "Occupations of the d shells' natural orbitals, out of 1 for each spin, with U = 2.4 eV on Ni: Ni, majority 1.00, 0.99 × 2, 0.98 × 2 and minority 1.00, 0.97 × 2, 0.17 × 2.", "The electrons with a U may settle in several states, and this is the lowest that a search found in this cell.", "The crystal has moments on Os, which has no U, and in our tests on such compounds so narrow a gap in r²SCAN+U was typically a seventh of HSE06's."]}, "run_times": {"relaxation_and_ground_state": ["The learned potential PET-OMat, first guess at the structure, which DFT may not use (9 atoms): 8 s on 4 vCPUs (AMD EPYC).", "r²SCAN+U single point, 15 runs: from 26 s (18 atoms, 32 k-points, spin-polarised, light settings) to 99 s (9 atoms, 384 k-points, spin-polarised, light settings) on 4 vCPUs (Intel Xeon), summing to 14 min.", "r²SCAN+U single point, 10 runs (spin-polarised): from 17 s (18 atoms, 196 k-points, light settings) to 3.8 min (18 atoms, 500 k-points) on 16 vCPUs, summing to 9.1 min.", "r²SCAN+U search for the lowest filling of the orbitals, 2 runs (spin-polarised, light settings): 15 s (18 atoms, 12 k-points) and 36 s (9 atoms, 3×3×3 k-mesh) on 4 vCPUs (Intel Xeon).", "r²SCAN+U relaxation, 4 runs (spin-polarised): from 39 s (9 atoms, 7×7×7 k-mesh, 5 steps) to 13 min (18 atoms, 150 k-points, 9 steps) on 16 vCPUs, summing to 16 min.", "r²SCAN+U single point with band energies, 3 runs (18 atoms, 500 k-points, spin-polarised): from 60 s (bands at 33 k-points) to 79 s (bands at 24 k-points) on 16 vCPUs (Intel Xeon), summing to 3.4 min.", "r²SCAN+U single point with band energies (18 atoms, 75 k-points, bands at 10 k-points, spin-polarised): 82 s on 4 vCPUs (Intel Xeon).", "r²SCAN+U+SOC single point with band energies, 2 runs (18 atoms, 75 k-points): 2.0 min (bands at 10 k-points) and 5.2 min (with a search for the band edges over many further k-points) on 16 vCPUs.", "Together these used 11 vCPU-hours."]}}